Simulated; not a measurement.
{"series": "Ce on In's site in different crystals", "what_changes": "the host, in order of its band gap", "about": "These values are gathered from the members' own records, and the series may have further members that aren't given here. A pair of members is compared in the methods that have both. The methods disagree on it if two put it in opposite orders, each by more than any stated margin, and it's otherwise too close to tell if one is within that margin. Signs are counted likewise. A percentage is null where the mean size is within the margin. Agreement between methods doesn't show that they're right.", "quantities": [{"quantity": "the donor level, at which it stops being positive, in eV below the conduction-band bottom", "methods_and_checks": ["Each member is one guest atom in a supercell at one k-point, corrected for the cell's size, and usually by a larger cell in r²SCAN, which in narrow gaps has four. With VASP its structures were searched for in PBEsol and relaxed in r²SCAN, with rVV10 where that is named. The hybrids HSE06 and DD-RSH-CAM, in our DFT code, start mainly from those and from each other's, and r²SCAN's levels are set against HSE06's band edges, so the three aren't independent. Spin–orbit coupling is left out. Where an element has several sites, members may be on different ones. A value that isn't settled is left out, and the members' own records have further doubts. On 104 measured levels r²SCAN was 14% of the gap off on average, which passed our mark. It missed on 3d metals on a site and in Ge. On 105 measured levels HSE06 was 13% of the gap off on average, which passed our mark. It missed on 3d metals on a site, on interstitials and in Ge. On 98 measured levels DD-RSH-CAM was 16% of the gap off on average, which passed our mark. It missed on 3d metals on a site, on interstitials, in Ge, on single acceptors, on interstitial hydrogen and on 3d metals. The tests of the method as it's run here weren't blind: the calculation, and our rules for which values count, were refined after results on those cases had been seen, though nothing was fitted to them. In earlier blind tests against measurement, all three passed our mark on hydrogen and missed it on single donors, and r²SCAN passed it on 3d metals and missed it on single acceptors. A level in the gap is never negative, so the tally of signs says nothing here."], "members": [{"member": "InN (P6_3mc)", "note": "A hydrogen-like model gives it in each method.", "r²SCAN": 0.01, "HSE06": 0.0, "DD-RSH-CAM": 0.0}, {"member": "InSb (F-43m)", "note": "None was found in each method."}, {"member": "In3AlAs4 (P-43m)", "note": "None was found in HSE06 and DD-RSH-CAM.", "r²SCAN+rVV10": 0.97}, {"member": "InP (F-43m)", "note": "None was found in HSE06 and DD-RSH-CAM.", "r²SCAN+rVV10": 1.16}, {"member": "In2O3 (Ia-3)", "note": "It rests on a trapped carrier's orbital in r²SCAN. It isn't settled in HSE06 and DD-RSH-CAM.", "r²SCAN": 0.55}, {"member": "ZnInGaO4 (R3m)", "note": "It isn't settled in r²SCAN.", "HSE06": 0.34, "DD-RSH-CAM": 0.63}, {"member": "InAl3As4 (P-43m)", "note": "None was found in HSE06.", "r²SCAN": 1.9, "DD-RSH-CAM": 2.2}, {"member": "InAlP2 (P-4m2)", "note": "None was found in HSE06 and DD-RSH-CAM.", "r²SCAN": 1.91}, {"member": "InAl3P4 (P-43m)", "r²SCAN": 1.8, "HSE06": 2.39, "DD-RSH-CAM": 2.48}, {"member": "InAl7N8 (Cm)", "r²SCAN": 1.57, "HSE06": 1.91, "DD-RSH-CAM": 1.94}], "agreement": {"margin": 0.05, "all methods": {"on_each_member's_sign": {"agree": 4, "disagree": 0, "too_close_to_tell": 1}, "on_each_pair's_order": {"agree": 8, "disagree": 1}}, "DD-RSH-CAM against r²SCAN": {"on_each_member's_sign": {"agree": 3, "disagree": 0, "too_close_to_tell": 1}, "on_each_pair's_order": {"agree": 5, "disagree": 1}, "mean_difference": 0.335, "mean_absolute_difference_as_percent_of_the_mean_size": 25.8, "mean_absolute_difference_in_changes_between_members_as_percent_of_their_mean_size": 36.3}, "HSE06 against r²SCAN": {"on_each_member's_sign": {"agree": 2, "disagree": 0, "too_close_to_tell": 1}, "on_each_pair's_order": {"agree": 3, "disagree": 0}, "mean_difference": 0.307, "mean_absolute_difference_as_percent_of_the_mean_size": 27.8, "mean_absolute_difference_in_changes_between_members_as_percent_of_their_mean_size": 33.5}}}, {"quantity": "formation energy from the elements at 0 K, with the Fermi level in mid-gap, in eV", "methods_and_checks": ["The guest comes from its element at 0 K, and any atom that it replaces returns to its own, so no compound limits their chemical potentials. The Fermi level is in the middle of HSE06's gap, and each method has its own lowest charge there. The elements have r²SCAN's structures and magnetic orders in each method, but for weak moments and moves worth under 0.05 eV, and any change that r²SCAN found in a larger supercell is added in each. Unless it's noted otherwise, the r²SCAN and rev-vdW-DF2 values are VASP's, shifted by our DFT code's difference from it on single points in r²SCAN. The HSE06 value comes from the same code and supercells as its levels, with no dispersion forces. The rev-vdW-DF2 value comes from single points in VASP on r²SCAN's structures and spins, at each charge within 0.5 eV of the lowest in r²SCAN. HSE06's and rev-vdW-DF2's formation energies haven't been checked against measurements."], "members": [{"member": "InN (P6_3mc)", "note": "HSE06's value rests on elemental Ce, and a hybrid is poorly suited to a metal with partly filled d bands.", "r²SCAN": -3.9, "HSE06": -4.48, "rev-vdW-DF2": -3.65}, {"member": "InSb (F-43m)", "note": "The charge in mid-gap is 0 in r²SCAN+rVV10, 0 in HSE06, +1 in rev-vdW-DF2. HSE06's value rests on elemental Ce, and a hybrid is poorly suited to a metal with partly filled d bands.", "r²SCAN+rVV10": -0.39, "HSE06": -1.08, "rev-vdW-DF2": -0.45}, {"member": "In3AlAs4 (P-43m)", "note": "The charge in mid-gap is 0 in r²SCAN+rVV10, 0 in HSE06, +1 in rev-vdW-DF2. HSE06's value rests on elemental Ce, and a hybrid is poorly suited to a metal with partly filled d bands.", "r²SCAN+rVV10": -0.6, "HSE06": -1.5, "rev-vdW-DF2": -0.06}, {"member": "InP (F-43m)", "note": "HSE06's value rests on elemental Ce, and a hybrid is poorly suited to a metal with partly filled d bands.", "r²SCAN+rVV10": -0.71, "HSE06": -1.64, "rev-vdW-DF2": -0.26}, {"member": "In2O3 (Ia-3)", "note": "HSE06's value rests on elemental Ce, and a hybrid is poorly suited to a metal with partly filled d bands.", "r²SCAN": -5.66, "HSE06": -6.35, "rev-vdW-DF2": -5.5}, {"member": "ZnInGaO4 (R3m)", "note": "HSE06's value rests on elemental Ce, and a hybrid is poorly suited to a metal with partly filled d bands.", "r²SCAN": -5.25, "HSE06": -5.93, "rev-vdW-DF2": -5.15}, {"member": "InAl3As4 (P-43m)", "note": "HSE06's value rests on elemental Ce, and a hybrid is poorly suited to a metal with partly filled d bands.", "r²SCAN": -0.18, "HSE06": -1.04, "rev-vdW-DF2": 0.4}, {"member": "InAlP2 (P-4m2)", "note": "HSE06's value rests on elemental Ce, and a hybrid is poorly suited to a metal with partly filled d bands.", "r²SCAN": -0.5, "HSE06": -1.39, "rev-vdW-DF2": -0.04}, {"member": "InAl3P4 (P-43m)", "note": "HSE06's value rests on elemental Ce, and a hybrid is poorly suited to a metal with partly filled d bands.", "r²SCAN": -0.17, "HSE06": -1.06, "rev-vdW-DF2": 0.29}, {"member": "InAl7N8 (Cm)", "note": "HSE06's value rests on elemental Ce, and a hybrid is poorly suited to a metal with partly filled d bands.", "r²SCAN": -1.06, "HSE06": -1.64, "rev-vdW-DF2": -0.94}], "agreement": {"margin": 0.1, "all methods": {"on_each_member's_sign": {"agree": 6, "disagree": 2, "too_close_to_tell": 2}, "on_each_pair's_order": {"agree": 37, "disagree": 3, "too_close_to_tell": 5}}, "rev-vdW-DF2 against HSE06": {"on_each_member's_sign": {"agree": 6, "disagree": 2, "too_close_to_tell": 2}, "on_each_pair's_order": {"agree": 37, "disagree": 3, "too_close_to_tell": 5}, "mean_difference": 1.07, "mean_absolute_difference_as_percent_of_the_mean_size": 41.2, "mean_absolute_difference_in_changes_between_members_as_percent_of_their_mean_size": 17.6}, "r²SCAN against HSE06": {"on_each_member's_sign": {"agree": 7, "disagree": 0}, "on_each_pair's_order": {"agree": 20, "disagree": 0, "too_close_to_tell": 1}, "mean_difference": 0.739, "mean_absolute_difference_as_percent_of_the_mean_size": 23.6, "mean_absolute_difference_in_changes_between_members_as_percent_of_their_mean_size": 6.0}, "r²SCAN+rVV10 against HSE06": {"on_each_member's_sign": {"agree": 3, "disagree": 0}, "on_each_pair's_order": {"agree": 3, "disagree": 0}, "mean_difference": 0.84, "mean_absolute_difference_as_percent_of_the_mean_size": 59.7, "mean_absolute_difference_in_changes_between_members_as_percent_of_their_mean_size": 42.9}}}]}